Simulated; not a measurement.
{"formula": "PdIrSe6", "space_group": "P-1", "property": "band gap and magnetic moments under pressure", "method": {"name": "r²SCAN+rVV10, from cells of slightly less and more volume with the shape and atoms relaxed, at 0 K", "program": "dft", "known_error": "In our tests of r²SCAN on nine mostly stiff crystals without moments, the gap's dE/d ln V was on average 1.0 eV from the measured one and its dE/dP 7 meV per GPa, though a soft crystal's error per GPa can be many times that, and those tests say nothing of a magnet's slopes."}, "notes": ["The slopes leave out spin–orbit coupling, which can change them.", "The remaining notes are on the crystal's structure and ground state.", "r²SCAN+rVV10 can choose the wrong magnetic order, or give one to a crystal that really has none."], "caution": "The crystal's structure or ground state is in some doubt; see the notes after the results.", "values": {"gap_slope_with_pressure_meV_per_GPa": -81.2, "gap_slope_with_log_volume_eV": 2.45, "least_direct_gap_slope_with_log_volume_eV": 2.15, "log_moment_slope_with_log_volume": 1.89, "hydrostatic_bulk_modulus_GPa": 30.1}, "structure": {"cell": {"a": 5.903, "b": 5.888, "c": 5.911, "alpha": 100.33, "beta": 113.24, "gamma": 91.11}, "sites": [["Pd", "1a", 0, 0, 0], ["Ir", "1e", 0.5, 0.5, 0], ["Se", "2i", 0.0601, 0.3556, 0.8666], ["Se", "2i", 0.329, 0.8594, 0.8666], ["Se", "2i", 0.4416, 0.3426, 0.5634]], "relaxed_in": "r²SCAN+rVV10", "starting_structure": "a calculated one from the Alexandria database"}, "ground_state": {"method": "r²SCAN+rVV10", "program": "dft", "energy_above_hull_meV_per_atom": 40, "band_gap_eV": 0.19, "band_gap_with_spin_orbit_eV": 0.18, "magnetic_order": "antiferromagnetic"}, "notes_on_the_results": {"notes": ["With 1% less and more volume (steps of 0.01 in ln V), and the shape and atoms relaxed, in the same magnetic order, the pressure changes by +0.31 and −0.29 GPa, which is a bulk modulus of 30.1 GPa. Each 1% of volume changes a by 0.08%, b by 0.18% and c by 0.31%, and the angles too.", "The r²SCAN+rVV10 gap changes by −25 meV when squeezed and by +24 meV when stretched, so dE/d ln V is 2.45 eV and dE/dP is −81.2 meV per GPa.", "The least direct gap changes by −22 meV when squeezed and by +21 meV when stretched, so its dE/d ln V is 2.15 eV and its dE/dP is −71.3 meV per GPa.", "The integral of the spin density's size, which is 0.10 μB per atom, changes by −2.02% when squeezed and by +1.76% when stretched, so d ln m/d ln V is 1.89.", "The remaining notes are on the crystal's structure and ground state.", "The ground state's band edges weren't searched for again with spin–orbit coupling, so its gap with that may be too wide.", "In r²SCAN+rVV10, a gap as narrow as this crystal's is often half the real one, or less."]}, "run_times": {"this_property": ["r²SCAN+rVV10 relaxation in a fixed cell, 9 runs (16 atoms, 120 k-points, spin-polarised): from 55 s (3 steps) to 2.7 min (5 steps) on 16 vCPUs, summing to 14 min.", "r²SCAN+rVV10 single point with band energies, 3 runs (16 atoms, 120 k-points, bands at 196 k-points, spin-polarised): 62 s to 1.9 min each on 16 vCPUs, summing to 4.3 min.", "Together these used 4.8 vCPU-hours."]}}